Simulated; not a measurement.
{"formula": "Fe3S", "space_group": "I-4", "property": "surface energy and work function", "of": {"face": "(1 1 0)", "termination": "2 Fe, with S at 0.24 Å beneath it as cut"}, "method": {"name": "r²SCAN on a slab", "program": "dft", "known_error": "In our r²SCAN tests on four faces of Fe and Ni, work functions were 0.25 to 1.0 eV too low, and Fe's mean surface energy matched measurement; other magnets' are untested."}, "notes": ["The slab was started in the crystal's magnetic order, and no other was tried at the face.", "The surface stress is rough: in our test on one face of a metal, it went from 0.8 to 1.9 N/m with the mesh and the thickness.", "The moments are sizes, for each element's outermost atoms, however deep those lie. Each is within a sphere whose radius is about 0.4 of its atom's shortest bond, so a change in that bond at the face changes the value by that alone.", "The cut breaks 32.5 Fe–Fe (2.58 to 2.93 Å) and 19.5 Fe–S (2.38 to 2.40 Å) bonds per nm², for the two new faces together.", "The slab is bare and stoichiometric. A learned potential (PET-OMat) chose its cut and starting positions, from which r²SCAN relaxed it, with its middle held. A reconstruction may have been missed, and no other thickness was tried.", "The remaining notes are on the crystal's structure and ground state.", "r²SCAN can give a metal moments that are too large, or that the real one lacks, and can choose the wrong order.", "r²SCAN puts the magnetic metals Cr, Fe and Co too low in energy beside many of their compounds, so this crystal's energy above the hull may be too high."], "caution": "Some of these results are doubtful; see the notes after them.", "values": {"surface_energy_J_per_m2": 0.13, "work_function_eV": 4.61, "tensile_surface_stress_averaged_over_directions_N_per_m": 2.3, "outer_atoms_move_out_from_slab_middle_A": {"Fe": {"least": -0.92, "greatest": -0.48}}, "moment_within_spheres_of_topmost_atoms_μB": {"Fe": 3.04}, "their_moment_within_spheres_in_the_crystal_μB": {"Fe": 2.8}}, "structure": {"cell": {"a": 9.036, "c": 4.81}, "sites": [["Fe", "8g", 0.0397, 0.1549, 0.2189], ["Fe", "8g", 0.082, 0.6025, 0.027], ["Fe", "8g", 0.1653, 0.7187, 0.4952], ["S", "8g", 0.0515, 0.2039, 0.7376]], "relaxed_in": "r²SCAN", "starting_structure": "a calculated one from the Materials Cloud three-dimensional crystals database, as copied in the data set Massive Atomic Diversity", "slab": {"atoms": 32, "thickness_A": 12.8, "surface_cell": {"a": 4.81, "b": 6.83, "gamma": 69.4}}}, "ground_state": {"method": "r²SCAN", "program": "dft", "energy_above_hull_meV_per_atom": 191, "magnetic_order": "ferromagnetic"}, "notes_on_the_results": {"notes": ["Relaxing forms new Fe–Fe bonds of 2.58 Å in place of severed ones.", "It moves S atoms by up to 1.6 Å, so the values are of a face that has rearranged, and may no longer end as it was cut.", "The surface energy is so low that long-range dispersion forces, which r²SCAN lacks, may add much to it.", "The atoms of so soft a crystal can stay where the learned potential left them, with forces under the limit, so the outer atoms' moves are unsure.", "The remaining notes are on the crystal's structure and ground state.", "Another structure of this formula, one from the Materials Project in space group Pnma, lies 23 meV per atom below the crystal."]}, "run_times": {"this_property": ["The learned potential PET-OMat, first guess at the structure, which DFT may not use (16 atoms): 12 s on 4 vCPUs (AMD EPYC).", "The learned potential PET-OMat, screening and relaxations of candidate slabs, 3 runs (at most 96 atoms): from 2.1 min (1 face) to 11 min (14 faces) on 16 vCPUs, summing to 16 min.", "r²SCAN relaxation in a fixed cell, 4 runs (spin-polarised, cell with vacuum): from 7.4 min (32 atoms, 64 k-points, 10 steps) to 16 min (48 atoms, 32 k-points, 13 steps) on 16 vCPUs (Intel Xeon), summing to 43 min.", "r²SCAN single point, 7 runs (spin-polarised): from 2.9 min (32 atoms, 144 k-points, cell with vacuum) to 8.3 min (48 atoms, 64 k-points, cell with vacuum) on 16 vCPUs (Intel Xeon), summing to 38 min.", "Together these used 26 vCPU-hours.", "These runs were for 4 cuts of its faces together."]}}